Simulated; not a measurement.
{"formula": "Sc4AuAsSe2", "space_group": "P2/m", "property": "plasma frequency and Fermi velocity", "method": {"name": "r²SCAN", "program": "The DFT code and BoltzTraP2 26.3.1", "known_error": "In our tests on 28 metals, its plasma frequencies missed the measured ones by 13% in the median and were mostly too high, most of all in the magnets Fe and FeSn, at 1.7 and 2.6 times the measured."}, "notes": ["BoltzTraP2 interpolated the bands from 2537 irreducible k-points. The sums over the Fermi surface are at 300 K, without spin–orbit coupling. The plasma frequency is Drude's, unscreened. All electrons are taken to have one mean free path λ, which isn't calculated. Correlations that make electrons heavier are left out."], "structure": {"cell": {"a": 6.73, "b": 3.826, "c": 6.819, "beta": 108.54}, "sites": [["Sc", "2m", 0.2567, 0, 0.7579], ["Sc", "2n", 0.2526, 0.5, 0.248], ["Au", "1a", 0, 0, 0], ["As", "1e", 0.5, 0.5, 0], ["Se", "1f", 0, 0.5, 0.5], ["Se", "1g", 0.5, 0, 0.5]], "relaxed_in": "r²SCAN", "starting_structure": "a calculated one from the Alexandria database"}, "values": {"plasma_frequency_eV": 2.8, "rms_fermi_velocity_1e5_m_per_s": 3.34, "resistivity_times_mean_free_path_1e-16_ohm_m2": 22.2, "lowest_plasma_frequency_eV": 2.68, "highest_plasma_frequency_eV": 2.88, "resistivity_times_mean_free_path_along_best_axis_1e-16_ohm_m2": 21.2, "resistivity_times_mean_free_path_along_worst_axis_1e-16_ohm_m2": 23.9}, "ground_state": {"method": "r²SCAN", "program": "dft", "energy_above_hull_meV_per_atom": 76, "magnetic_order": "none"}, "notes_on_the_results": {"notes": ["The plasma frequency is 2.88 eV at 5° from a, 2.85 at 5° from the normal to the ab plane and 2.68 along b, with a root mean square of 2.80. On their own k-mesh, these sums have 0.56 states per eV and atom at the Fermi level.", "The resistivity times λ is 21.2 × 10⁻¹⁶ Ω m² at 5° from c, 21.6 at 5° from the normal to the bc plane and 23.9 along b, with a harmonic mean of 22.2."]}, "run_times": {"this_property": ["r²SCAN single point with band energies, 7 runs (8 atoms, 250 k-points): from 9 s (bands at 126 k-points) to 35 s (bands at 2,537 k-points) on 16 vCPUs (AMD EPYC), summing to 2.0 min.", "BoltzTraP2, band interpolation and Boltzmann transport, 4 runs (8 atoms, 4 bands): from 3 s (126 irreducible k-points) to 29 s (2,537 irreducible k-points) on 4 vCPUs (Intel Xeon), summing to 39 s.", "Together these used 35 vCPU-minutes."]}}